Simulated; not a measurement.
{"formula": "Zr3GeO8", "space_group": "I-42m", "property": "electronic permittivity and Born charges", "method": {"name": "HSE06 perturbation theory, with the ions held, on the structure from r²SCAN", "program": "dft", "known_error": "In our tests of HSE06 on 19 crystals without moments, the electronic permittivity was typically 2% from the measured one, and at worst 35% too low."}, "notes": ["The indices and the reflectance, at normal incidence, hold well below the gap and above the vibrations, and the polarisability is by Clausius and Mossotti's relation. A single permittivity is a mean over directions, and the single index and the reflectance follow from the mean electronic permittivity. The principal indices are listed lowest first, and the birefringence is their spread.", "Tensors have x along a and y in the plane of a and b, and a Born tensor is that of the atom at its site's listed position, with a row for each direction of the field. An element's sites are numbered in the structure's order.", "The structure's stability wasn't tested in HSE06.", "The remaining notes are on the crystal's structure and ground state.", "The gap in r²SCAN is typically 20 to 30% too narrow, by our tests."], "values": {"electronic_permittivity": 4.49, "refractive_index": 2.12, "principal_refractive_indices": [2.07, 2.144, 2.144], "birefringence": 0.073, "reflectance_below_the_gap": 0.129, "electronic_polarisability_Å3_per_formula_unit": 16.9, "electronic_permittivity_tensor": [[4.59, 0, 0], [0, 4.59, 0], [0, 0, 4.29]], "born_charges_e": [{"site": "Zr1", "mean": 5.29, "tensor": [[5.02, 0, 0], [0, 5.02, 0], [0, 0, 5.83]]}, {"site": "Zr2", "mean": 5.36, "tensor": [[5.77, 0.04, 0], [-0.04, 5.77, 0], [0, 0, 4.55]]}, {"site": "Ge", "mean": 3.8, "tensor": [[3.93, 0, 0], [0, 3.93, 0], [0, 0, 3.55]]}, {"site": "O1", "mean": -2.67, "tensor": [[-2.77, 0.87, -0.53], [0.87, -2.77, -0.53], [-0.46, -0.46, -2.46]]}, {"site": "O2", "mean": -2.28, "tensor": [[-2.35, -0.41, 0.05], [-0.41, -2.35, 0.05], [0.1, 0.1, -2.16]]}]}, "structure": {"cell": {"a": 5.015, "c": 10.493}, "sites": [["Zr", "2a", 0, 0, 0], ["Zr", "4d", 0, 0.5, 0.25], ["Ge", "2b", 0, 0, 0.5], ["O", "8i", 0.1961, 0.1961, 0.1598], ["O", "8i", 0.2132, 0.2132, 0.4113]], "relaxed_in": "r²SCAN", "starting_structure": "a measured one from the Crystallography Open Database"}, "ground_state": {"method": "r²SCAN", "program": "dft", "energy_above_hull_meV_per_atom": 2, "magnetic_order": "none"}, "run_times": {"this_property": ["HSE06 single point (12 atoms, 16 k-points): 7 s on 16 vCPUs (AMD EPYC).", "HSE06 DFPT permittivity and Born charges with their ground state, 2 runs (12 atoms): 1.9 min (16 k-points) and 4.8 min (75 k-points) on 16 vCPUs (AMD EPYC).", "Together these used 1.8 vCPU-hours."]}}